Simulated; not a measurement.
{"material": "amorphous SiO₂/largely crystalline HfO₂ with an oxide layer of 50% Ag and 50% Sr, at 10.9×10¹⁴ cations/cm²", "family": "thinner and thicker dipole layers between amorphous silica and largely crystalline hafnia", "design": {"dopant": "Ag", "codopant": "Sr", "share": 50, "cations": 12}, "added_cations_1e14_per_cm2": {"Ag": 5.44, "Sr": 5.44}, "method": "Learned potentials made this structure. NEP89 quenched the two films, and PET-MAD relaxed them, and then, with every mass set to 25 u, melted the middle of the stack at 5000 K, held it at 3200 K for 4.5 ps, cooled it to 1400 K in 9 ps and then to 100 K, and relaxed it. r²SCAN at 500 eV (PAW, Γ point, dipole correction) then relaxed it for up to 12 steps, towards 0.12 eV/Å. Atoms tagged 0 stayed where the potentials put them, and those tagged 2 moved as one body. The undoped stacks' and crystalline oxides' values were calculated beforehand in the DFT code, with the same PAW files. A threshold shift is the vacuum step of a blank, which is the same stack with a layer of HfO₂, less this stack's. The blank's layer has as many cations as this one. What HSE06 adds to the blank is taken from a blank with eight. No cell was tested for whether bonds still join the silica to the hafnia.", "check_against_measurements": "At this dose the method failed its check. With La, Al and Y, mean shifts from the blank were 0.37 V off, where predicting no shift gives 0.29, though the three came out in the measured order. From the stack with no layer, which wasn't the check's zero, they were 0.20 V off. The measured values were interpolated or scaled from other doses, and the other elements and quantities are unchecked at this one. No measured shift was compared for Ag. Measured with Sr alone, in other stacks: the most negative of five caps of unknown dose (Kirsch et al., Applied Physics Letters, 2008), whose shifts were 0.25 to 0.6 V in size (Sivasubramani et al., VLSI Symposium 2007).", "limits": "There is no silicon channel, gate metal or fixed charge, and the layer was put at the interface by hand. The potentials have no explicit long-range electrostatics. PET-MAD's energies favour large dipoles more than r²SCAN's do, so it probably exaggerates differences between layers. The slab's free faces can set its gap. The melt's height is fixed by an assumed volume for each oxide, which the added thickness mostly repeats.", "note": "This is one small glass. Its step scatters from glass to glass by 0.6 to 1.2 V, depending on the layer, so only the mean of many is a prediction. A state's shares are as the DFT code divides it among the atoms, and another division would give other shares.", "zero_of_the_shifts": "The blank only adds HfO₂ to HfO₂, which should shift nothing, yet its vacuum step lies 0.41 ± 0.05 V from that of the stack with no layer, for an unknown cause. So the zero of these shifts is unsure by about that much, and those from the blank were mostly more negative than the measured ones.", "threshold_shift_of_all_cells_V": {"mean": -1.502, "standard_error": 0.084, "cells": 121, "mean_from_the_stack_with_no_layer": -1.075}, "r2SCAN": {"vacuum_step_hafnia_less_silica_eV": -0.477, "slab_gap_eV": 2.621, "highest_filled_state_shares": {"O": 0.53, "Si": 0.02, "Hf": 0.0, "Ag": 0.44, "Sr": 0.01}, "lowest_empty_state_shares": {"O": 0.47, "Si": 0.07, "Hf": 0.01, "Ag": 0.42, "Sr": 0.03}, "threshold_shift_V": -1.299, "largest_force_left_eV_per_angstrom": 0.095, "dopants": {"Ag": {"effective_coordination_number": 2.84, "oxygen_bond_angstrom": 2.281, "share_of_its_oxygens_on_Si": 0.93, "share_of_its_oxygens_on_Hf": 0.13}, "Sr": {"effective_coordination_number": 5.38, "oxygen_bond_angstrom": 2.557, "share_of_its_oxygens_on_Si": 0.69, "share_of_its_oxygens_on_Hf": 0.45}}, "Si_O_Si_bridges": 38, "oxygens_on_one_Si": 20, "O_O_bonds": 0}, "structure_from_the_learned_potentials": {"cell_angstrom": [10.5, 10.5, 30.0], "elements": "O Si O Si O O O O O O Si O Si O O O O Si O Si O O O Si O O Si O O O O Si Si Si O O Si O Si O O O O O O O Si Si Si O Si O Si Si O Si O O O O Si O Si Si O O O O O O Si O O Hf O O O O O O O Hf O O Hf O O Hf Hf Hf Hf O O O O O Hf O O O O O Hf O Hf Hf Hf O Hf O Hf Hf O O O Hf O Hf Hf O O O O Hf O O O O O O Hf O O Hf O O Hf O O Hf Hf O O O Ag O Sr O Ag O Sr Ag Sr Sr Ag O Sr O O Sr O O O Ag Ag", "tags": "100011000101101101011011100110011111000111001110001001111000010000000100112112122211122211122211212112212121122112112112212212222112221121122211111111111111111111111", "positions_angstrom": [[1.064, 3.69, 10.215], [8.499, 0.38, 6.597], [6.005, 5.307, 8.19], [9.253, 5.872, 7.132], [6.037, 3.892, 12.796], [4.642, 3.832, 10.167], [2.183, 1.842, 8.378], [8.112, 10.235, 8.04], [0.698, 2.908, 6.458], [6.332, 8.895, 9.34], [9.8, 2.844, 7.305], [7.398, 4.434, 9.773], [1.024, 2.182, 9.566], [5.594, 0.103, 7.571], [2.893, 4.966, 18.915], [8.797, 0.9, 11.868], [1.512, 9.627, 8.047], [6.481, 8.173, 10.816], [10.091, 1.973, 8.641], [8.346, 5.827, 9.766], [3.885, 2.23, 13.227], [7.318, 10.379, 5.585], [6.807, 0.895, 10.007], [2.776, 2.542, 14.418], [7.218, 9.393, 11.65], [7.854, 5.862, 6.3], [1.434, 7.113, 6.283], [6.667, 5.606, 15.416], [2.667, 8.33, 10.017], [1.994, 0.681, 6.018], [9.397, 4.352, 7.671], [0.6, 4.935, 11.236], [6.828, 7.244, 15.575], [8.205, 3.631, 20.163], [5.399, 0.429, 16.626], [5.194, 7.602, 11.484], [5.011, 2.874, 6.382], [5.503, 6.865, 6.082], [4.252, 7.87, 6.09], [7.619, 6.975, 10.661], [0.355, 8.466, 11.323], [1.135, 1.055, 10.678], [9.069, 6.907, 8.396], [4.816, 9.271, 5.374], [9.64, 5.412, 10.647], [1.704, 6.131, 11.129], [5.544, 2.501, 13.346], [2.5, 8.381, 8.438], [2.096, 2.129, 6.774], [8.59, 2.023, 6.575], [1.821, 7.779, 11.364], [5.71, 4.23, 5.801], [5.738, 3.947, 9.066], [4.959, 1.894, 16.254], [7.176, 7.803, 14.091], [7.266, 0.517, 11.581], [0.364, 4.572, 12.791], [1.685, 7.072, 7.902], [0.053, 6.23, 6.164], [9.991, 10.393, 6.291], [1.025, 9.971, 6.516], [6.185, 1.184, 12.59], [6.66, 10.376, 8.753], [6.28, 5.552, 6.588], [3.852, 8.416, 7.557], [5.303, 1.534, 5.5], [3.381, 3.003, 6.348], [5.571, 2.79, 7.927], [1.128, 8.597, 5.688], [5.837, 2.366, 14.94], [5.718, 0.02, 5.948], [2.946, 6.941, 5.597], [0.794, 3.592, 16.909], [8.118, 9.349, 19.347], [6.44, 9.113, 22.806], [4.468, 2.483, 20.062], [2.62, 0.115, 18.804], [6.437, 3.866, 22.807], [0.249, 6.283, 15.535], [8.19, 3.54, 24.618], [8.189, 8.792, 24.619], [4.687, 4.981, 23.101], [6.963, 0.5, 18.982], [1.04, 5.177, 20.899], [10.007, 1.4, 20.51], [9.938, 9.115, 22.803], [1.196, 1.098, 24.566], [8.188, 10.229, 23.093], [0.936, 4.134, 18.825], [2.97, 1.155, 20.461], [4.876, 4.193, 18.98], [9.941, 1.14, 22.612], [4.69, 1.098, 24.565], [2.936, 3.868, 22.808], [10.344, 9.52, 15.427], [1.145, 0.032, 20.991], [4.69, 10.228, 23.094], [8.335, 5.079, 20.858], [1.187, 3.538, 24.626], [9.76, 8.237, 18.71], [8.177, 7.416, 16.555], [6.439, 6.391, 22.616], [2.938, 7.644, 24.197], [6.796, 3.334, 19.427], [2.938, 2.391, 24.193], [0.548, 4.46, 14.909], [9.939, 2.394, 24.194], [3.356, 1.819, 15.78], [10.228, 7.939, 16.52], [1.184, 8.791, 24.62], [1.188, 4.979, 23.1], [9.912, 6.648, 20.375], [10.05, 0.252, 18.852], [2.941, 1.144, 22.606], [8.429, 10.391, 21.017], [2.874, 6.315, 20.533], [4.684, 3.538, 24.621], [6.162, 6.921, 20.307], [1.047, 9.298, 19.186], [9.942, 3.863, 22.807], [8.182, 1.101, 24.563], [1.257, 7.689, 20.389], [1.195, 6.351, 24.57], [1.187, 10.231, 23.092], [10.112, 5.637, 18.658], [2.943, 6.394, 22.613], [2.937, 9.119, 22.811], [9.938, 6.39, 22.616], [8.19, 6.35, 24.571], [9.146, 3.901, 14.882], [6.285, 1.441, 20.485], [6.437, 1.141, 22.607], [4.69, 8.788, 24.619], [6.44, 7.642, 24.198], [6.448, 8.402, 19.013], [1.338, 2.438, 19.986], [9.939, 7.646, 24.195], [4.678, 5.225, 20.936], [8.157, 7.652, 20.656], [6.437, 2.393, 24.191], [8.19, 4.98, 23.098], [4.689, 6.348, 24.575], [1.508, 8.592, 17.411], [4.71, 0.109, 20.964], [6.349, 9.879, 14.805], [5.385, 7.839, 16.036], [0.989, 0.98, 16.63], [9.494, 3.175, 19.261], [9.029, 2.394, 13.388], [8.196, 2.38, 21.178], [7.806, 5.516, 13.172], [4.467, 7.846, 13.744], [4.49, 9.094, 17.882], [9.904, 9.971, 9.906], [4.583, 5.139, 15.01], [5.012, 3.153, 17.286], [8.178, 4.786, 17.044], [1.306, 1.907, 14.264], [6.162, 5.706, 18.75], [0.721, 10.061, 13.18], [2.646, 4.149, 14.622], [4.221, 7.654, 20.069], [2.481, 8.272, 12.741], [4.635, 5.505, 11.774], [3.377, 2.178, 10.914]]}, "structure_after_r2SCAN": {"cell_angstrom": [10.5, 10.5, 30.0], "elements": "O Si O Si O O O O O O Si O Si O O O O Si O Si O O O Si O O Si O O O O Si Si Si O O Si O Si O O O O O O O Si Si Si O Si O Si Si O Si O O O O Si O Si Si O O O O O O Si O O Hf O O O O O O O Hf O O Hf O O Hf Hf Hf Hf O O O O O Hf O O O O O Hf O Hf Hf Hf O Hf O Hf Hf O O O Hf O Hf Hf O O O O Hf O O O O O O Hf O O Hf O O Hf O O Hf Hf O O O Ag O Sr O Ag O Sr Ag Sr Sr Ag O Sr O O Sr O O O Ag Ag", "tags": "100011000101101101011011100110011111000111001110001001111000010000000100112112122211122211122211212112212121122112112112212212222112221121122211111111111111111111111", "positions_angstrom": [[1.086, 3.657, 10.155], [8.499, 0.38, 6.597], [6.005, 5.307, 8.19], [9.253, 5.872, 7.132], [6.37, 3.826, 12.565], [4.644, 3.844, 10.169], [2.183, 1.842, 8.378], [8.112, 10.235, 8.04], [0.698, 2.908, 6.458], [6.322, 8.893, 9.33], [9.8, 2.844, 7.305], [7.417, 4.398, 9.718], [1.019, 2.144, 9.556], [5.594, 0.103, 7.571], [3.05, 4.678, 18.606], [8.901, 0.836, 11.72], [1.512, 9.627, 8.047], [6.504, 8.154, 10.798], [10.091, 1.973, 8.641], [8.345, 5.798, 9.727], [4.063, 2.33, 12.957], [7.318, 10.379, 5.585], [6.814, 0.916, 9.975], [2.955, 2.51, 14.175], [7.308, 9.365, 11.574], [7.854, 5.862, 6.3], [1.434, 7.113, 6.283], [6.965, 5.545, 15.155], [2.704, 8.321, 10.005], [1.994, 0.681, 6.018], [9.397, 4.352, 7.671], [0.633, 4.903, 11.144], [7.142, 7.178, 15.293], [8.378, 3.294, 19.842], [5.604, 0.203, 16.175], [5.213, 7.638, 11.515], [5.011, 2.874, 6.382], [5.503, 6.865, 6.082], [4.252, 7.87, 6.09], [7.6, 6.934, 10.607], [0.374, 8.392, 11.252], [1.148, 0.985, 10.628], [9.069, 6.907, 8.396], [4.816, 9.271, 5.374], [9.655, 5.387, 10.594], [1.732, 6.093, 11.031], [5.718, 2.52, 13.151], [2.5, 8.381, 8.438], [2.096, 2.129, 6.774], [8.59, 2.023, 6.575], [1.838, 7.721, 11.312], [5.71, 4.23, 5.801], [5.738, 3.947, 9.066], [5.112, 1.679, 15.943], [7.742, 7.702, 13.888], [7.356, 0.483, 11.495], [0.384, 4.515, 12.682], [1.685, 7.072, 7.902], [0.053, 6.23, 6.164], [9.991, 10.393, 6.291], [1.025, 9.971, 6.516], [6.3, 1.113, 12.532], [6.66, 10.376, 8.753], [6.28, 5.552, 6.588], [3.852, 8.416, 7.557], [5.303, 1.534, 5.5], [3.381, 3.003, 6.348], [5.571, 2.79, 7.927], [1.128, 8.597, 5.688], [5.961, 2.416, 14.748], [5.718, 0.02, 5.948], [2.946, 6.941, 5.597], [1.024, 3.335, 16.664], [8.25, 9.016, 18.912], [6.604, 8.789, 22.446], [4.641, 2.205, 19.816], [2.805, -0.156, 18.442], [6.601, 3.542, 22.448], [0.278, 6.08, 15.288], [8.354, 3.216, 24.259], [8.354, 8.467, 24.26], [4.852, 4.656, 22.741], [7.178, 0.243, 18.6], [1.203, 4.862, 20.561], [10.161, 1.051, 20.142], [10.102, 8.79, 22.443], [1.36, 0.774, 24.206], [8.352, 9.905, 22.733], [1.099, 3.846, 18.576], [3.152, 0.857, 20.122], [5.012, 3.908, 18.717], [10.106, 0.815, 22.252], [4.854, 0.774, 24.206], [3.1, 3.543, 22.448], [10.551, 9.422, 15.246], [1.329, -0.287, 20.64], [4.854, 9.904, 22.734], [8.534, 4.736, 20.533], [1.351, 3.214, 24.266], [9.992, 7.941, 18.438], [8.301, 7.449, 16.475], [6.603, 6.066, 22.257], [3.102, 7.32, 23.838], [6.963, 3.056, 19.107], [3.102, 2.067, 23.833], [0.696, 4.242, 14.758], [10.103, 2.069, 23.834], [3.526, 1.604, 15.426], [10.406, 7.777, 16.246], [1.348, 8.467, 24.26], [1.353, 4.654, 22.741], [10.056, 6.358, 20.045], [10.285, -0.054, 18.471], [3.105, 0.82, 22.246], [8.603, 10.024, 20.618], [3.012, 6.038, 20.191], [4.848, 3.214, 24.262], [6.259, 6.665, 19.953], [1.262, 8.983, 18.872], [10.106, 3.539, 22.447], [8.346, 0.777, 24.204], [1.41, 7.383, 20.105], [1.359, 6.026, 24.21], [1.351, 9.906, 22.733], [10.24, 5.321, 18.361], [3.107, 6.07, 22.254], [3.101, 8.794, 22.451], [10.102, 6.066, 22.256], [8.354, 6.026, 24.212], [9.311, 3.642, 14.81], [6.46, 1.121, 20.126], [6.601, 0.816, 22.248], [4.854, 8.463, 24.26], [6.604, 7.318, 23.838], [6.51, 8.18, 18.702], [1.51, 2.116, 19.652], [10.103, 7.322, 23.836], [4.837, 4.967, 20.604], [8.266, 7.315, 20.233], [6.601, 2.068, 23.831], [8.355, 4.656, 22.739], [4.853, 6.023, 24.216], [1.732, 8.227, 17.115], [4.884, -0.209, 20.596], [6.748, 9.757, 14.423], [5.628, 7.742, 15.577], [1.214, 0.816, 16.432], [9.665, 2.836, 18.943], [9.106, 2.197, 13.329], [8.353, 2.034, 20.844], [8.236, 5.399, 13.024], [4.313, 7.875, 13.804], [4.616, 8.854, 17.457], [9.929, 9.873, 9.825], [4.8, 5.157, 14.772], [5.088, 2.813, 17.09], [8.241, 4.564, 16.855], [1.456, 1.946, 13.998], [6.279, 5.442, 18.41], [0.77, 10.092, 13.007], [2.837, 4.097, 14.501], [4.309, 7.39, 19.686], [2.488, 8.218, 12.689], [4.954, 5.501, 11.828], [3.512, 1.987, 10.682]]}, "run_times": ["melt and quench of 2 cells with the learned potential PET-MAD, 64 runs (165 atoms): 2,866 to 7,043 s each on 4 vCPUs (AMD EPYC, Intel Xeon).", "r²SCAN relaxation, 124 runs (165 atoms): 115 to 1,288 s each on 16 vCPUs (AMD EPYC, Intel Xeon).", "HSE06 single point, 4 runs (165 atoms): 513 to 999 s each on 16 vCPUs (AMD EPYC, Intel Xeon)."]}